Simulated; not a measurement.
{"formula": "CsCuCo2Cl8", "space_group": "R-3", "property": "refractive index and optical absorption", "method": {"name": "r²SCAN+U+rVV10 by independent particles, moved to HSE06's gap, without excitons, local fields, phonons or spin–orbit coupling", "program": "dft", "known_error": "We have no test on magnets, and in our tests on 54 other crystals with direct gaps over 1.2 eV, it missed the refractive index measured below the gap by 3% on average."}, "notes": ["HSE06 can hold up moments and open a false gap in a compound that is really a metal, as many with one d electron or a mixed valence are.", "The onsets share the error of HSE06's gap. In our tests on 44 magnetic insulators of 3d metals, HSE06 missed the measured gap, mostly an edge of absorption, by 0.7 eV on average, and was usually too wide.", "Coordinates of k are in the reciprocal axes of the conventional cell.", "The remaining notes are on the crystal's structure and ground state.", "r²SCAN binds monovalent Cu in halides too weakly against divalent Cu and the metal, by 0.3 to 0.5 eV for each Cu atom in our tests against measurement. So it makes the real CuCl, CuBr and CuI unstable, and halides with less Cu too stable.", "r²SCAN+U+rVV10 can choose the wrong magnetic order, or give one to a crystal that really has none."], "caution": "Some of these results are doubtful; see the notes after them.", "values": {"refractive_index_at_long_wavelengths": 2.46, "electronic_permittivity": 6.04, "refractive_index_at_589_nm": 1.61, "refractive_index_at_589_nm_by_polarisation": {"across c": 1.74, "along c": 1.31}, "birefringence_at_long_wavelengths": 0.069, "birefringence_at_589_nm": 0.429, "abbe_number": null, "onset_of_direct_absorption_at_1_per_μm_eV": 1.1, "onset_above_band_gap_eV": 0.23, "onset_of_direct_absorption_at_10_per_μm_eV": 1.14, "direct_absorption_at_589_nm_per_μm": 13, "efficiency_of_an_ideal_solar_cell_0.5_μm_thick_by_direct_absorption_percent": 23.7}, "structure": {"cell": {"a": 6.166, "c": 26.819}, "sites": [["Cs", "3a", 0, 0, 0], ["Cu", "3b", 0, 0, 0.5], ["Co", "6c", 0, 0, 0.2395], ["Cl", "6c", 0, 0, 0.3218], ["Cl", "18f", 0.0304, 0.3476, 0.1157]], "relaxed_in": "r²SCAN+U+rVV10 (U = 2.3 eV on Co)", "starting_structure": "a calculated one from the Alexandria database"}, "ground_state": {"method": "r²SCAN+U+rVV10", "program": "dft", "energy_above_hull_meV_per_atom": 74, "magnetic_order": "ferrimagnetic", "kind_of_order_is_decided_in_this_method": false}, "notes_on_the_results": {"notes": ["Those differ slightly, which adds to the error of any difference between the runs, and can by itself fail a check.", "Every transition is moved up by 0.65 eV, which makes the least direct gap 1.10 eV, as in HSE06. The band gap in HSE06 is 0.87 eV, and without a phonon or the flip of a spin nothing is absorbed between the two.", "The transition across r²SCAN+U+rVV10's least direct gap, at a point near k = (0.48, −0.17, 1), is weak: its Kane energy 2|p|²/m is 0.07 eV, as a mean over polarisations (0.02 across c and 0.18 along c). No transition at that point up to 3.0 eV higher has a mean Kane energy of 1 eV. But absorption is strong just above that gap, so the transition across the least direct gap doesn't describe the edge.", "Up to 8 eV, the mean ε₂, smoothed by 0.1 eV, has 6 peaks, of which the lowest in energy and the most prominent are 7.5 at 1.3 eV, 3.1 at 2.6 eV, 1.2 at 3.8 eV and 1.2 at 6.0 eV.", "Light of 589 nm lies above the direct gap, so the index there is the real part of a complex one, which we haven't tested and which can change fast with the wavelength. The mean index rises by 0.0863 from 656 to 486 nm, for an Abbe number of 7.0, which doesn't count, since the crystal absorbs at or near those wavelengths.", "Sunlight (AM1.5G) offers 52.1 mA/cm² above the band gap of 0.87 eV, of which a film 500 nm thick on a mirror, with no reflection at its front, absorbs 44.2 by direct transitions. With only the radiative loss of a perfect absorber with that gap, a film's efficiency would be 23.7%. That is as uncertain as the absorption near the edge.", "The shift exceeds the gap that it corrects, so the strength of the absorption near the edge is uncertain. Where that absorption is strong, the index is uncertain too, even at long wavelengths. In a magnet one shift for all transitions is crude, and those within an ion's own shell, which colour many such crystals, are missing.", "The remaining notes are on the crystal's structure and ground state.", "The magnetic order is undecided, since the lowest states are too close to rank with confidence.", "The gap depends on the order: in r²SCAN+U+rVV10 and on the same k-points, another state, with opposed spins and no net moment, has a gap that is 0.06 eV wider.", "The crystal has moments on Cu, which has no U, and in our tests on such compounds so narrow a gap in r²SCAN+U+rVV10 was typically a seventh of HSE06's."]}, "run_times": {"this_property": ["HSE06 single point with band energies (12 atoms, 32 k-points, bands at 2 k-points, spin-polarised): 3.3 min on 16 vCPUs (Intel Xeon).", "PBEsol+U single point, 6 runs (12 atoms, 16 k-points, spin-polarised): 8 to 17 s each on 4 vCPUs (Intel Xeon), summing to 84 s.", "PBEsol+U search for the lowest filling of the orbitals (12 atoms, 16 k-points, spin-polarised, light settings): 23 s on 4 vCPUs (Intel Xeon).", "HSE06 single point with band energies (12 atoms, 32 k-points, bands at 2 k-points, spin-polarised): 60 s on 16 vCPUs (Intel Xeon).", "r²SCAN+U+rVV10 single point with independent-particle optics (12 atoms, 196 k-points, 126 bands, k·p interpolation between the k-points, spin-polarised): 54 s on 16 vCPUs (Intel Xeon).", "r²SCAN+U+rVV10 single point with independent-particle optics (12 atoms, 196 k-points, 1 k-point for the optics, 26 empty bands, spin-polarised): 55 s on 16 vCPUs (Intel Xeon).", "Together these used 1.8 vCPU-hours."]}}